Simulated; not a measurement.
{"formula": "Ba4O3", "space_group": "P-43m", "property": "surface energy and band edges", "of": {"face": "(1 0 0)", "termination": "half a plane of O, with 2 Ba at 1.61 Å beneath it as cut"}, "method": {"name": "r²SCAN+rVV10 on a slab, with HSE06 for the band edges that are marked so", "program": "dft", "known_error": "In our tests on ten faces, ionisation energies were on average 0.4 eV off in HSE06 and 0.8 in r²SCAN, and up to 1.1 and 1.7 too low (MgO), and seven faces' affinities 0.3 and 0.4 eV off on average, and up to 0.9 and 1.2; the surface energy is untested."}, "notes": ["The band edges given are the crystal's own.", "The surface stress is rough: in our test on one face of a metal, it went from 0.8 to 1.9 N/m with the mesh and the thickness.", "The cut leaves half of one plane on each side, and a face that ends in a whole plane can have very different values.", "The cut breaks 5.5 Ba–O (2.56 Å) bonds per nm², for the two new faces together.", "The slab is bare and stoichiometric. A learned potential (PET-OMat) chose its cut and starting positions, from which r²SCAN+rVV10 relaxed it, with its middle held. A reconstruction may have been missed."], "caution": "Some of these results are doubtful; see the notes after them.", "structure": {"cell": {"a": 6.029}, "sites": [["Ba", "4e", 0.2673, 0.2673, 0.2673], ["O", "3c", 0, 0.5, 0.5]], "relaxed_in": "r²SCAN+rVV10", "starting_structure": "a calculated one from the Alexandria database", "slab": {"atoms": 56, "thickness_A": 24.1, "surface_cell": {"a": 8.53, "b": 8.53, "gamma": 90.0}}}, "values": {"surface_energy_J_per_m2": 0.3, "ionisation_energy_eV": 2.58, "electron_affinity_eV": 2.26, "ionisation_energy_hse06_eV": 2.48, "electron_affinity_hse06_eV": 2.03, "work_function_eV": 2.59, "gap_at_face_eV": 0.0, "tensile_surface_stress_averaged_over_directions_N_per_m": -0.4, "outer_atoms_move_out_from_slab_middle_A": {"O": -2.57}}, "ground_state": {"method": "r²SCAN+rVV10", "program": "dft", "energy_above_hull_meV_per_atom": 123, "magnetic_order": "none"}, "notes_on_the_results": {"notes": ["Relaxing forms new Ba–O bonds of 2.53 Å in place of severed ones.", "It moves O atoms by up to 2.6 Å, so the values are of a face that has rearranged, and may no longer end as it was cut.", "The face has states of its own at the Fermi level. Moments or a larger reconstruction could open a gap and lower the energy.", "HSE06 was run on a mesh that is coarse for a slab with no gap, so its band edges are less sure.", "The remaining notes are on the crystal's structure and ground state.", "Another structure of this formula, one from Alexandria in space group R-3m, lies 79 meV per atom below the crystal.", "In r²SCAN+rVV10, a gap as narrow as this crystal's is often half the real one, or less."]}, "run_times": {"this_property": ["The learned potential PET-OMat, first guess at the structure, which DFT may not use (7 atoms): 7 s on 4 vCPUs (Intel Xeon).", "The learned potential PET-OMat, screening and relaxations of candidate slabs (at most 128 atoms, 9 faces): 2.6 min on 16 vCPUs (AMD EPYC).", "r²SCAN+rVV10 relaxation in a fixed cell, 3 runs (cell with vacuum): from 42 s (42 atoms, 9 k-points, 5 steps) to 2.0 min (56 atoms, 25 k-points, 4 steps) on 16 vCPUs (Intel Xeon), summing to 3.6 min.", "r²SCAN+rVV10 single point, 4 runs: from 22 s (14 atoms, 539 k-points) to 62 s (42 atoms, 49 k-points, cell with vacuum) on 16 vCPUs, summing to 2.6 min.", "HSE06 single point with band energies (7 atoms, 5×5×5 k-mesh, bands at 3 k-points): 21 s on 16 vCPUs (AMD EPYC).", "r²SCAN+rVV10 single point with band energies (7 atoms, 5×5×5 k-mesh, bands at 1 k-point): 8 s on 4 vCPUs (Intel Xeon).", "HSE06 single point (42 atoms, 9 k-points, cell with vacuum): 3.0 min on 16 vCPUs (Intel Xeon).", "Together these used 3.3 vCPU-hours."]}}